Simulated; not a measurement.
{"formula": "Ba2Pd4Al3", "space_group": "Cmce", "property": "relaxed structure and formation energy", "method": {"name": "r²SCAN", "program": "dft", "known_error": "On alloys and other crystals with few anions or none in our tests, it missed measured formation enthalpies by 0.05 eV per atom and volumes by 1.5% on average. Its competing phases and elements may have used any of our builds. Put on one zero, their energies agreed within 0.13 meV per atom in nine of ten, but about one magnetic run in fifty ended in another state."}, "notes": ["The hull is built from a list of measured and predicted phases of these elements, in the same method. Most of those were relaxed by a learned potential and then loosely by DFT, which in a few left the potential's cell as it was.", "In our tests the cohesive energies of 22 transition metals missed by 0.4 eV per atom on average, and a compound carries its elements' errors in proportion.", "The states at the Fermi level are averaged over about 0.1 eV.", "A label such as Pd1 counts that element's sites, in the structure's order.", "The formation energy is relative to bcc Ba, fcc Pd (ferromagnetic in r²SCAN, unlike the real metal; the moments lower that metal by about 10 meV per Pd atom) and fcc Al.", "Our list of phases has no other structure of this formula, so none was compared."], "structure": {"cell": {"a": 5.814, "b": 17.03, "c": 7.595}, "sites": [["Ba", "8f", 0, 0.1065, 0.4102], ["Pd", "8e", 0.25, 0.4304, 0.25], ["Pd", "8f", 0, 0.194, 0.0161], ["Al", "4a", 0, 0, 0], ["Al", "8e", 0.25, 0.2756, 0.25]], "relaxed_in": "r²SCAN", "before_relaxation": {"source": "a guess, made by putting other elements into a known structure and scaling its cell", "space_group": "Cmce", "cell": {"a": 5.962, "b": 15.899, "c": 7.857}, "sites": [["Ba", "8f", 0, 0.1061, 0.4124], ["Pd", "8e", 0.25, 0.4371, 0.25], ["Pd", "8f", 0, 0.182, 0.02], ["Al", "4a", 0, 0, 0], ["Al", "8e", 0.25, 0.271, 0.25]]}}, "values": {"formation_energy_eV_per_atom": -0.626, "energy_above_hull_meV_per_atom": 142, "cohesive_energy_eV_per_atom": 4.1, "band_gap_eV": 0.0, "states_at_fermi_level_per_eV_per_atom": 0.45, "unenhanced_sommerfeld_coefficient_mJ_per_K2_per_mol_of_atoms": 1.07, "density_g_per_cm3": 6.9, "volume_Å3_per_atom": 20.89, "magnetic_order": "none", "dimensions_of_bonding": 3, "is_polar": false, "nearest_neighbours_Å": {"Pd–Al": 2.54, "Ba–Pd": 3.03}, "neighbours": {"Ba": "8 Pd at 3.03 to 3.55 Å, 7 Al at 3.45 to 3.61 Å and 3 Ba (2 at 3.79 and 1 at 3.88 Å)", "Pd1": "3 Al (1 at 2.64 and 2 at 2.67 Å), 4 Pd (2 at 2.91 and 2 at 3.27 Å) and 4 Ba (2 at 3.03 and 2 at 3.55 Å)", "Pd2": "5 Al (2 at 2.54, 2 at 2.68 and 1 at 3.31 Å), 4 Pd (2 at 3.27 and 2 at 3.48 Å) and 4 Ba (2 at 3.31, 1 at 3.34 and 1 at 3.49 Å)", "Al1": "6 Pd (4 at 2.67 and 2 at 3.31 Å) and 6 Ba (4 at 3.49 and 2 at 3.61 Å) [distorted icosahedron]", "Al2": "5 Pd (2 at 2.54, 1 at 2.64 and 2 at 2.68 Å), 2 Al at 2.91 Å and 4 Ba (2 at 3.45 and 2 at 3.58 Å)"}, "lowest_mixture_of_other_formulas": [{"formula": "PdAl", "space_group": "P2_13", "share_of_atoms": 0.667, "formation_energy_eV_per_atom": -0.926, "structure_is_from": "the Materials Project"}, {"formula": "Ba2Pd", "space_group": "R3m", "share_of_atoms": 0.333, "formation_energy_eV_per_atom": -0.452, "structure_is_from": "OQMD"}], "energy_above_that_mixture_meV_per_atom": 142}, "notes_on_the_results": {"notes": ["DFT reaches this structure both by itself and after a learned potential has taken the relaxation's first steps. No distortion of lower symmetry was looked for, except any that an order of spins or orbitals brings, so the crystal may be unstable against one.", "No lower state came from starting with parallel spins."]}, "run_times": {"relaxation_and_ground_state": ["The learned potential PET-MAD, first guess at the structure, which DFT may not use (18 atoms): 15 s on 4 vCPUs (AMD EPYC).", "r²SCAN single point, 3 runs (18 atoms): from 21 s (96 k-points, light settings) to 31 s (24 k-points, spin-polarised) on 4 vCPUs (Intel Xeon), summing to 82 s.", "r²SCAN single point, 3 runs (18 atoms): from 12 s (96 k-points, spin-polarised, light settings) to 28 s (240 k-points) on 16 vCPUs (Intel Xeon), summing to 55 s.", "r²SCAN relaxation, 3 runs (18 atoms): from 8 s (48 k-points, 2 steps) to 25 s (120 k-points, 5 steps) on 16 vCPUs (Intel Xeon), summing to 52 s.", "r²SCAN single point with band energies (18 atoms, 144 k-points, bands at 116 k-points): 57 s on 16 vCPUs (Intel Xeon).", "Together these used 50 vCPU-minutes."]}}